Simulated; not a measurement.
{"formula": "Y2Pd6B", "space_group": "R-3m", "property": "orbital make-up of the electronic states", "method": {"name": "r²SCAN, with Löwdin's projections of the states", "program": "our DFT code", "known_error": "In our tests on 61 crystals, our DFT code and VASP agreed within 0.05 eV on a centre and 1 point on a share nine times in ten, but another choice of orbitals often changes a share by 10 to 60% of itself, and typically moves a centre by 0.1 eV, or by 0.3 for an early metal's d and 0.7 for a metal's p."}, "notes": ["Our DFT code projects the states on free atoms' orbitals, made orthogonal by Löwdin's method, and our own script averages over energy, so counts and shares are approximate.", "A shell's centre is the mean energy of the middle 80% of its filled states, over all its element's atoms, and its marks are the means around their 10% and 90% points. Its count includes its share of the bonds, so a formally empty shell has one too.", "Energies are from the Fermi level, and states are counted down to −12 eV, or −17 for Y 4d and B 2p. A shell may have gaps between its marks, so its centre is a mean and needn't be a level. Weight in a distant band can pull a mark far out, and the centre too.", "Densities of states are of both spins, and are converged to about 5%, except beside narrow peaks and in dips. Those at the Fermi level are averaged over about 0.1 eV, so beside a steep edge they take in its tail.", "The rest of the states lies in shells that aren't named, such as most elements' outer s, or in no orbital, as between the atoms. Most metals' empty p shells aren't projected on, so their neighbours' counts and shares take in part of that weight.", "The d shell of Y is wide enough to take in part of the neighbours' states, so its weight in the filled states and at the Fermi level can be too high."], "structure": {"cell": {"a": 5.794, "c": 15.027}, "sites": [["Y", "6c", 0, 0, 0.2534], ["Pd", "18h", 0.1646, 0.8354, 0.5791], ["B", "3a", 0, 0, 0]], "relaxed_in": "r²SCAN", "starting_structure": "a calculated one from the Alexandria database"}, "values": {"filled_shells": {"Y 4d": {"electrons_per_atom": 1.9, "centre_eV": -3.61, "lower_mark_eV": -5.6, "upper_mark_eV": -1.2}, "Pd 4d": {"electrons_per_atom": 9.3, "centre_eV": -3.78, "lower_mark_eV": -5.4, "upper_mark_eV": -2.2}, "B 2p": {"electrons_per_atom": 2.5, "centre_eV": -4.74, "lower_mark_eV": -6.5, "upper_mark_eV": -0.7}}, "states_at_the_fermi_level_per_eV_per_atom": 0.26, "mean_states_per_eV_per_atom_in_ranges_from_the_fermi_level": {"−1.5 to 0 eV": 0.19, "−0.3 to 0 eV": 0.36, "0 to 0.3 eV": 0.37, "0 to 1.5 eV": 0.54}, "shares_at_the_fermi_level_percent": {"Pd 4d": 37, "B 2p": 20, "Y 4d": 15, "the rest": 27}, "states_at_the_fermi_level_per_eV_per_atom_of_its_element": {"Y 4d": 0.18, "Pd 4d": 0.15, "B 2p": 0.47}}, "ground_state": {"method": "r²SCAN", "program": "our DFT code", "energy_above_hull_meV_per_atom": 0, "magnetic_order": "none"}, "notes_on_the_results": {"notes": ["Within 1.5 eV of the Fermi level the density of states, per eV and atom and averaged over about 0.1 eV, is highest (0.92) at +1.40 eV. Within 1.5 eV of the Fermi level it is lowest (0.085) at −0.55 eV."]}, "run_times": {"this_property": ["Our DFT code, r²SCAN single point with density of states (9 atoms, 8×8×8 k-mesh, 14×14×14 k-mesh for the density of states): 21 s on 16 vCPUs (AMD EPYC)."]}}